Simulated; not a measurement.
{"formula": "Bi2P4O13", "space_group": "C2/c", "property": "electric field gradients and quadrupole couplings", "method": {"name": "r²SCAN", "program": "dft", "known_error": "In our tests on 74 crystals, 83 quadrupole couplings of various elements lay typically 10% from the measured ones, and within 25% four times in five, though small ones can be far off."}, "notes": ["The gradients are for atoms at rest. Vzz is the tensor's principal value of largest size. A coupling is the size of eQVzz/h, for the isotope's tabulated quadrupole moment Q (Stone, IAEA, INDC(NDS)-0833, 2021, and for Bi arXiv:2503.19488). A site's number counts its element's sites in the structure's order. The gradients are calculated with harder PAW data than usual, which can change the gradients at elements other than Bi by about a tenth.", "Spin–orbit coupling is left out, which can move the gradients at and beside Bi. In our tests it moved some heavy elements' by next to nothing, and Bi's in Bi₂Se₃ by over half.", "The remaining notes are on the crystal's structure and ground state.", "With spin–orbit coupling a gap in r²SCAN is usually too narrow, so it needn't be nearer the real one than the gap without."], "structure": {"cell": {"a": 12.035, "b": 6.906, "c": 13.291, "beta": 106.4}, "sites": [["Bi", "8f", 0.1963, -0.0003, 0.0597], ["P", "8f", 0.0105, 0.3569, 0.3632], ["P", "8f", 0.2303, 0.4942, 0.1592], ["O", "4e", 0, 0.267, 0.25], ["O", "8f", 0.0018, 0.1941, 0.4343], ["O", "8f", 0.0966, 0.4994, 0.1569], ["O", "8f", 0.112, 0.4926, 0.3935], ["O", "8f", 0.1999, 0.0061, 0.7272], ["O", "8f", 0.2476, 0.1802, 0.9025], ["O", "8f", 0.249, 0.3276, 0.5988]], "relaxed_in": "r²SCAN", "starting_structure": "a measured one from the Crystallography Open Database"}, "values": {"sites": {"Bi": {"Vzz_1e21_V_per_m2": -22.5, "asymmetry": 0.41, "Vzz_axis": "at 41° to its shortest bond (to O)", "isotope": "209Bi", "quadrupole_coupling_size_MHz": 229, "highest_NQR_line_MHz": 37.7}, "P1": {"Vzz_1e21_V_per_m2": -6.86, "asymmetry": 0.68}, "P2": {"Vzz_1e21_V_per_m2": 5.83, "asymmetry": 0.29}, "O1": {"Vzz_1e21_V_per_m2": 13.8, "asymmetry": 0.32, "isotope": "17O", "quadrupole_coupling_size_MHz": 8.54, "highest_NQR_line_MHz": 2.51}, "O2": {"Vzz_1e21_V_per_m2": 8.25, "asymmetry": 0.32, "isotope": "17O", "quadrupole_coupling_size_MHz": 5.11, "highest_NQR_line_MHz": 1.5}, "O3": {"Vzz_1e21_V_per_m2": 13.7, "asymmetry": 0.32, "isotope": "17O", "quadrupole_coupling_size_MHz": 8.51, "highest_NQR_line_MHz": 2.5}, "O4": {"Vzz_1e21_V_per_m2": 10.6, "asymmetry": 0.12, "isotope": "17O", "quadrupole_coupling_size_MHz": 6.58, "highest_NQR_line_MHz": 1.97}, "O5": {"Vzz_1e21_V_per_m2": 10.6, "asymmetry": 0.15, "isotope": "17O", "quadrupole_coupling_size_MHz": 6.54, "highest_NQR_line_MHz": 1.95}, "O6": {"Vzz_1e21_V_per_m2": 8.85, "asymmetry": 0.56, "isotope": "17O", "quadrupole_coupling_size_MHz": 5.48, "highest_NQR_line_MHz": 1.56}, "O7": {"Vzz_1e21_V_per_m2": 9.09, "asymmetry": 0.48, "isotope": "17O", "quadrupole_coupling_size_MHz": 5.62, "highest_NQR_line_MHz": 1.62}}}, "ground_state": {"method": "r²SCAN", "program": "dft", "energy_above_hull_meV_per_atom": 0, "magnetic_order": "none"}, "notes_on_the_results": {"notes": ["By Löwdin's projections, Bi's p orbital along the axis of Vzz holds 0.50 electrons, and the two across it 0.44 each on average. These counts move charge from anions to cations, so they compare only between sites with like neighbours, and to about 0.03 electron. In our tests an imbalance of under 0.2 electron followed the gradient poorly.", "The remaining notes are on the crystal's structure and ground state.", "Without spin–orbit coupling, a wide gap in r²SCAN of an oxide of Bi is typically within about 10% of the measured edge of absorption."]}, "run_times": {"this_property": ["r²SCAN single point with electric field gradients (38 atoms, 72 k-points, 800 eV cutoff): 34 s on 16 vCPUs (AMD EPYC).", "r²SCAN single point (38 atoms, 72 k-points): 22 s on 16 vCPUs (AMD EPYC).", "Together these used 15 vCPU-minutes."]}}